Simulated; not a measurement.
{"formula": "Nb2MoO8", "space_group": "P1", "property": "phonon spectrum", "method": {"name": "harmonic phonons by finite displacements in r²SCAN", "program": "Our DFT code for the forces and phonopy 4.13 for the interpolation, with our own scripts for the force constants and sums", "known_error": "In our tests of r²SCAN, 11 of 136 crystals with a measured structure had an imaginary mode, and in 7 crystals whose lowest mode was at 20i to 73i cm⁻¹, VASP's lay within 9 cm⁻¹ of it."}, "notes": ["The force constants are from frozen waves at 8 distinct wavevectors, on a superlattice that is at least 7 Å across.", "The LO–TO splitting is from Born charges and ε∞ found by perturbation theory in our DFT code with r²SCAN.", "The optical frequencies at Γ are without the shift of the longitudinal modes.", "The zone's boundary is listed only where a wave doubles the cell.", "The dispersion's lines are in the reciprocal axes of the conventional cell, and run from Γ up to the wave that doubles the primitive cell. A point with * is interpolated, which is least sure for the lowest branches, and can make a real mode imaginary. At ζ = 0 the longitudinal modes have their shift for that direction. On a superlattice under 10 Å across, a low mode with * can be off by half or more, as one was in our test of HfVGe.", "A negative frequency is an imaginary one.", "Wavevectors q are in the reciprocal axes of the conventional cell.", "The remaining notes are on the crystal's structure and ground state.", "The gap in r²SCAN is typically 20 to 30% too narrow, by our tests."], "caution": "Some of these results are doubtful; see the notes after them.", "structure": {"cell": {"a": 3.855, "b": 3.982, "c": 10.274, "alpha": 89.59, "beta": 79.19, "gamma": 89.85}, "sites": [["Nb", "1a", 0, 0, 0], ["Nb", "1a", 0.3686, 0.1323, 0.2625], ["Mo", "1a", 0.2764, 0.1532, 0.6317], ["O", "1a", 0.1059, 0.0658, 0.8135], ["O", "1a", 0.238, 0.5828, 0.6315], ["O", "1a", 0.2877, 0.0742, 0.4492], ["O", "1a", 0.3681, 0.5784, 0.2603], ["O", "1a", 0.4761, 0.0607, 0.0486], ["O", "1a", 0.7226, 0.0939, 0.6315], ["O", "1a", 0.8936, 0.072, 0.2135], ["O", "1a", 0.9983, 0.5542, 0.0014]], "relaxed_in": "r²SCAN", "starting_structure": "a calculated one from the Alexandria database"}, "values": {"has_imaginary_modes": true, "most_imaginary_frequency_cm-1": -62, "most_imaginary_at": "q = (1/2, 1/2, 1/2)", "highest_frequency_cm-1": 1047, "optical_frequencies_at_gamma_cm-1": [61, 90, 108, 136, 194, 202, 210, 212, 234, 245, 271, 280, 284, 298, 316, 324, 326, 328, 360, 370, 468, 485, 489, 630, 698, 718, 765, 768, 869, 957], "highest_longitudinal_frequency_at_gamma_cm-1": 994, "frequencies_at_zone_boundary_cm-1": {"q = (1/2, 1/2, 1/2)": [-62, 66, 90, 106, 124, 133, 174, 204, 231, 238, 262, 262, 287, 308, 326, 346, 353, 365, 379, 388, 405, 406, 407, 410, 416, 567, 643, 700, 735, 922, 965, 968, 1047], "q = (1/2, 1/2, 0)": [-62, 66, 90, 105, 126, 131, 174, 203, 232, 237, 262, 262, 286, 308, 324, 347, 355, 369, 376, 387, 401, 406, 408, 413, 417, 567, 643, 700, 734, 922, 965, 968, 1047], "q = (0, 0, 1/2)": [38, 47, 54, 57, 103, 133, 139, 153, 197, 209, 228, 245, 265, 272, 278, 295, 304, 314, 327, 339, 344, 361, 438, 468, 497, 574, 630, 714, 720, 765, 869, 955, 963], "q = (0, 1/2, 0)": [66, 72, 85, 110, 136, 161, 178, 229, 238, 250, 261, 271, 274, 279, 281, 286, 305, 316, 328, 351, 377, 392, 417, 446, 451, 475, 618, 659, 770, 800, 956, 996, 1025], "q = (0, 1/2, 1/2)": [71, 84, 92, 138, 158, 164, 174, 194, 221, 243, 260, 266, 275, 282, 285, 293, 304, 314, 349, 358, 377, 399, 413, 446, 478, 480, 618, 647, 772, 801, 955, 998, 1024], "q = (1/2, 0, 1/2)": [88, 96, 109, 125, 144, 171, 190, 201, 218, 224, 231, 249, 256, 306, 317, 318, 322, 331, 358, 367, 376, 393, 407, 421, 425, 588, 690, 703, 708, 841, 844, 856, 1025], "q = (1/2, 0, 0)": [88, 94, 110, 125, 146, 171, 190, 200, 219, 223, 229, 250, 256, 307, 318, 318, 321, 330, 358, 368, 376, 393, 405, 422, 426, 588, 690, 703, 708, 840, 844, 856, 1025]}, "dispersion_cm-1": {"(ζ, 0, 0)": {"ζ = 0": [0, 0, 0, 61, 90, 108, 136, 202, 208, 211, 217, 244, 261, 272, 281, 288, 300, 317, 325, 327, 342, 370, 370, 485, 489, 616, 630, 699, 718, 767, 848, 935, 958], "ζ = 1/8*": [-30, 33, 80, 95, 108, 119, 164, 193, 206, 208, 221, 247, 257, 267, 285, 300, 311, 320, 324, 333, 343, 368, 374, 471, 476, 612, 643, 700, 717, 776, 848, 921, 973], "ζ = 1/4*": [39, 65, 109, 125, 147, 156, 168, 193, 202, 210, 220, 246, 266, 292, 297, 305, 318, 325, 336, 343, 352, 372, 385, 442, 454, 604, 666, 702, 714, 797, 847, 898, 997], "ζ = 1/2": [88, 94, 110, 125, 146, 171, 190, 200, 219, 223, 229, 250, 256, 307, 318, 318, 321, 330, 358, 368, 376, 393, 405, 422, 426, 588, 690, 703, 708, 840, 844, 856, 1025]}, "(0, ζ, 0)": {"ζ = 0": [0, 0, 0, 61, 91, 108, 136, 194, 204, 210, 212, 234, 245, 271, 280, 285, 298, 320, 324, 328, 337, 360, 406, 468, 485, 489, 630, 717, 744, 766, 833, 957, 994], "ζ = 1/4*": [49, 54, 89, 121, 136, 146, 157, 190, 214, 231, 240, 244, 252, 264, 279, 283, 304, 316, 320, 343, 369, 376, 400, 459, 461, 487, 624, 676, 766, 813, 875, 984, 1002], "ζ = 1/2": [66, 72, 85, 110, 136, 161, 178, 229, 238, 250, 261, 271, 274, 279, 281, 286, 305, 316, 328, 351, 377, 392, 417, 446, 451, 475, 618, 659, 770, 800, 956, 996, 1025]}, "(0, 0, ζ)": {"ζ = 0": [0, 0, 0, 61, 91, 108, 136, 194, 206, 212, 224, 242, 266, 273, 283, 297, 298, 324, 325, 328, 342, 364, 442, 468, 488, 578, 630, 714, 720, 765, 869, 955, 963], "ζ = 1/4*": [22, 29, 55, 66, 82, 115, 137, 187, 196, 211, 226, 243, 265, 272, 280, 295, 301, 317, 327, 335, 343, 363, 439, 468, 492, 576, 630, 714, 720, 765, 869, 955, 963], "ζ = 1/2": [38, 47, 54, 57, 103, 133, 139, 153, 197, 209, 228, 245, 265, 272, 278, 295, 304, 314, 327, 339, 344, 361, 438, 468, 497, 574, 630, 714, 720, 765, 869, 955, 963]}}, "density_of_states": {"bin_width_cm-1": 100, "percent_of_modes": [6, 18, 20, 23, 9, 3, 5, 5, 4, 5, 2], "percent_imaginary": 0.3}, "mean_frequency_cm-1": null, "zero_point_energy_meV_per_atom": null, "vibrational_entropy_J_per_K_mol_atoms": null, "isochoric_heat_capacity_J_per_K_mol_atoms": null}, "ground_state": {"method": "r²SCAN", "program": "our DFT code", "energy_above_hull_meV_per_atom": 14, "magnetic_order": "none"}, "notes_on_the_results": {"notes": ["There are imaginary modes at 2 of the 8 wavevectors that were calculated. The lowest calculated mode is 62i cm⁻¹ at q = (1/2, 1/2, 1/2). It has 94% of its kinetic energy on O. O moves furthest. So the crystal would distort at 0 K, unless zero-point motion prevents it. Heat can make such a structure stable, which harmonic phonons can't show.", "The sums over the modes don't count as values, since they need every mode to be real. With every imaginary mode, which is 0.3% of all, taken as a real one of the same size, the sums over the zone give a mean frequency of 390 cm⁻¹, a zero-point energy of 72.5 meV per atom, and at 298 K an entropy of 18.9 and a heat capacity of 18.4 J/(K·mol of atoms)."]}, "run_times": {"this_property": ["Our DFT code, r²SCAN single point, 298 runs: from 8 s (11 atoms, 192 k-points) to 27 s (22 atoms, 96 k-points) on 16 vCPUs (AMD EPYC), summing to 80 min.", "Our DFT code, r²SCAN DFPT permittivity and Born charges with their ground state (11 atoms, 112 k-points, further k-points of its own for the field's response): 19 s on 16 vCPUs (AMD EPYC).", "phonopy, phonon spectrum and thermal properties from given force constants (11 atoms): 4 s on 4 vCPUs (AMD EPYC).", "phonopy, phonon density of states from given force constants (11 atoms): 2 s on 4 vCPUs (AMD EPYC).", "phonopy, phonon dispersion from given force constants (11 atoms): 1 s on 4 vCPUs (AMD EPYC).", "Together these used 22 vCPU-hours."]}}